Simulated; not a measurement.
{"formula": "AgMnCl4", "space_group": "C2/c", "property": "magnetic ground state among collinear orders", "method": {"name": "r²SCAN+U+rVV10 (U = 1.7 eV on Mn)", "program": "dft", "known_error": "On oxides and halides with a U in our tests, it told rightly whether a magnet has a net moment or is an antiferromagnet in 158 of 184, missed measured ordered moments by 0.3 μB on average, and gave an order to 10 of 11 that really have none. Its competing phases and elements may have used any of our builds. Put on one zero, their energies agreed within 0.13 meV per atom in nine of ten, but about one magnetic run in fifty ended in another state."}, "notes": ["The moments are spins alone, and a site's is that within a sphere whose radius is about 0.4 of its atom's shortest bond.", "A label such as Cl1 counts that element's sites, in the structure's order.", "In our tests on five chlorides and bromides, the gap in r²SCAN with a U was up to 1.5 eV too narrow."], "caution": "Some of these results are doubtful; see the notes after them.", "values": {"magnetic_order": "antiferromagnetic", "kind_of_order_is_decided_in_this_method": true, "net_moment_μB_per_formula_unit": 0.0, "site_moments_μB": {"Mn": [3.85, -3.85], "Cl1": [0.05, -0.05], "Cl2": [0.08, -0.08]}, "list_of_orders": [{"order": "the ground state's order (spins opposed in all of the Mn–Mn pairs at 3.71 Å, half at 6.08 Å and none at 6.60 Å)", "energy_meV_per_magnetic_atom": -4.2}, {"order": "spins opposed in all of the Mn–Mn pairs at 3.71 Å, half at 6.08 Å and all at 6.60 Å", "energy_meV_per_magnetic_atom": -4.0}, {"order": "spins opposed in half of the Mn–Mn pairs at 3.71 Å, 1/4 at 6.08 Å and none at 6.60 Å", "energy_meV_per_magnetic_atom": -1.2}, {"order": "parallel spins", "energy_meV_per_magnetic_atom": 0}]}, "structure": {"cell": {"a": 15.258, "b": 3.704, "c": 11.588, "beta": 123.05}, "sites": [["Ag", "4e", 0, 0.2098, 0.25], ["Mn", "4c", 0.25, 0.25, 0], ["Cl", "8f", 0.0841, 0.2524, 0.9596], ["Cl", "8f", 0.1987, 0.3249, 0.3278]], "relaxed_in": "r²SCAN+U+rVV10 (U = 1.7 eV on Mn)", "starting_structure": "a calculated one from the Alexandria database"}, "ground_state": {"method": "r²SCAN+U+rVV10", "program": "dft", "energy_above_hull_meV_per_atom": 38}, "notes_on_the_results": {"notes": ["By their coarse meshes of k-points, the list's energies can be several meV off.", "Spins are opposed in all of the Mn–Mn pairs at 3.70 Å. The spins form alternating (1 1 −1) layers, 3.5 Å apart.", "This is the lowest state found from 17 collinear starts. The list's distances and energies, per Mn, are from rougher runs with fewer k-points, on the structure relaxed from parallel spins. With the two compared states relaxed and with the full k-points, this state lies 4.8 meV per Mn below parallel spins. The list leaves out further states, from +0.3 up.", "The electrons with a U may settle in several states, and this is the lowest that a search found in this cell."]}}